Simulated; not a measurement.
{"formula": "Pd5SnP", "space_group": "P4/mmm", "property": "relaxed structure and formation energy", "method": {"name": "r²SCAN", "program": "dft", "known_error": "On alloys and other crystals with few anions or none in our tests, it missed measured formation enthalpies by 0.05 eV per atom and volumes by 1.5% on average."}, "notes": ["A learned potential took the relaxation's first steps, and DFT finished it. No distortion of lower symmetry was looked for, except any that an order of spins or orbitals brings, so the crystal may be unstable against one.", "The values with spin–orbit coupling rest on a further run, with no atom moved. All the others leave it out.", "The hull is built from a list of measured and predicted phases of these elements, in the same method. Most of those were relaxed by a learned potential and then loosely by DFT, which in a few left the potential's cell as it was.", "In our tests the cohesive energies of 22 transition metals missed by 0.4 eV per atom on average, and a compound carries its elements' errors in proportion.", "The states at the Fermi level are averaged over about 0.1 eV.", "A label such as Pd1 counts that element's sites, in the structure's order.", "Our list of phases has no other structure of this formula, so none was compared.", "r²SCAN puts grey tin, the reference for Sn, about 0.1 eV per atom too far below white tin, the metal (against the real difference in Mehl et al., arXiv:2010.07168). So a metal's formation energy can be about 0.1 eV too high for each Sn atom, as our fit to measured intermetallics also finds, with a wide scatter. That changes its energy above the hull only where elemental Sn is a competing phase."], "structure": {"cell": {"a": 3.963, "c": 6.955}, "sites": [["Pd", "1a", 0, 0, 0], ["Pd", "4i", 0, 0.5, 0.2988], ["Sn", "1c", 0.5, 0.5, 0], ["P", "1b", 0, 0, 0.5]], "relaxed_in": "r²SCAN", "before_relaxation": {"source": "a calculated one from the Materials Project", "space_group": "P4/mmm", "cell": {"a": 3.96, "c": 6.989}, "sites": [["Pd", "1a", 0, 0, 0], ["Pd", "4i", 0, 0.5, 0.2993], ["Sn", "1c", 0.5, 0.5, 0], ["P", "1b", 0, 0, 0.5]]}}, "values": {"formation_energy_eV_per_atom": -0.552, "energy_above_hull_meV_per_atom": 0, "cohesive_energy_eV_per_atom": 4.43, "band_gap_eV": 0.0, "states_at_fermi_level_per_eV_per_atom": 0.44, "unenhanced_sommerfeld_coefficient_mJ_per_K2_per_mol_of_atoms": 1.05, "density_g_per_cm3": 10.37, "volume_Å3_per_atom": 15.6, "magnetic_order": "none", "formation_energy_with_spin_orbit_eV_per_atom": -0.547, "band_gap_with_spin_orbit_eV": 0.0, "states_at_fermi_level_with_spin_orbit_per_eV_per_atom": 0.43, "dimensions_of_bonding": 3, "is_polar": false, "nearest_neighbours_Å": {"Pd–P": 2.43, "Pd–Sn": 2.8}, "neighbours": {"Pd1": "4 Sn at 2.80 Å and 8 Pd at 2.87 Å [cuboctahedron]", "Pd2": "2 P at 2.43 Å (110° apart), 7 Pd (5 at 2.80 and 2 at 2.87 Å) and 2 Sn at 2.87 Å", "Sn": "12 Pd (4 at 2.80 and 8 at 2.87 Å) [cuboctahedron]", "P": "8 Pd at 2.43 Å [PPd₈ cube]"}, "shortest_distances_of_other_pairs_Å": {"Sn–Sn": 3.96}, "lowest_mixture_of_other_formulas": [{"formula": "Pd8SnP2", "space_group": "C2/m", "share_of_atoms": 0.786, "formation_energy_eV_per_atom": -0.515, "structure_is_from": "Alexandria"}, {"formula": "Pd2Sn", "space_group": "Pnma", "share_of_atoms": 0.214, "formation_energy_eV_per_atom": -0.528, "structure_is_from": "the Materials Project"}], "energy_above_that_mixture_meV_per_atom": -34}, "notes_on_the_results": {"notes": ["The formation energy is relative to fcc Pd (ferromagnetic in r²SCAN, unlike the real metal; the moments lower it by about 10 meV per atom), grey Sn and black P (measured enthalpies start from red P or else from white P, which lies higher).", "The relaxed crystal is itself among the listed phases, one from the Materials Project, and the Materials Project or the COD lists a sample in its space group.", "No lower state came from starting with parallel spins."]}, "run_times": {"relaxation_and_ground_state": ["r²SCAN single point, 5 runs (7 atoms): from 3 s (294 k-points, light settings) to 13 s (294 k-points, spin-polarised, light settings) on 4 vCPUs (AMD EPYC), summing to 39 s.", "r²SCAN relaxation (7 atoms, 384 k-points, 5 steps): 21 s on 4 vCPUs (AMD EPYC).", "r²SCAN single point with band energies (7 atoms, 392 k-points, bands at 205 k-points): 12 s on 4 vCPUs (AMD EPYC).", "r²SCAN single point with density of states (7 atoms, 216 k-points, 1,728-point k-mesh for the density of states): 9 s on 4 vCPUs (AMD EPYC).", "r²SCAN+SOC single point with density of states (7 atoms, 216 k-points, 1,728-point k-mesh for the density of states): 35 s on 16 vCPUs (AMD EPYC).", "Together these used 15 vCPU-minutes."]}}